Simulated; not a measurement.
{"formula": "Y2CrO5", "space_group": "Pnma", "property": "orbital make-up of the electronic states", "method": {"name": "r²SCAN+U (U = 1 eV on Cr), with Löwdin's projections of the states", "program": "our DFT code", "known_error": "In our tests on eleven compounds of Cr to Ni, VASP's U, which acts on other orbitals than our DFT code's, gave the d states 1 to 9 points more of the valence edge, in one made the lowest empty state another band's, and moved the d states' centre up by up to 0.4 eV and the anion's p down by up to 0.6 in the five where those were compared, while another choice of orbitals often changes a share by 10 to 60% of itself."}, "notes": ["Our DFT code projects the states on free atoms' orbitals, made orthogonal by Löwdin's method, and our own script averages over energy, so counts and shares are approximate.", "A shell's centre is the mean energy of the middle 80% of its filled states, over all its element's atoms, and its marks are the means around their 10% and 90% points. Its count includes its share of the bonds, so a formally empty shell has one too.", "What a shell has below the lowest energy that is counted, as in the 2s bands of N, O and F, is left out, so its count can be short.", "Energies are from the valence-band top, and states are counted down to −12 eV. A shell may have gaps between its marks, so its centre is a mean and needn't be a level. Weight in a distant band can pull a mark far out, and the centre too.", "The U lowers the filled states of the shell that it acts on and raises the empty ones, so these figures depend on its size.", "The shares of the highest filled and the lowest empty state are means over any states that are degenerate with them. Those within 0.3 eV can differ, since a flatter band nearby can outweigh that state.", "The rest of the states lies in shells that aren't named, such as most elements' outer s, or in no orbital, as between the atoms. Most metals' empty p shells aren't projected on, so their neighbours' counts and shares take in part of that weight.", "The d shell of Y is wide enough to take in part of the neighbours' states, so its weight in the filled states can be too high.", "The remaining notes are on the crystal's structure and ground state.", "In our tests on oxides, the gap in r²SCAN with a U missed measured ones by 0.5 eV on average, and was about as often too wide as too narrow.", "r²SCAN+U can choose the wrong magnetic order, or give one to a crystal that really has none."], "caution": "The crystal's structure or ground state is in some doubt; see the notes after the results.", "values": {"filled_shells": {"Y 4d": {"electrons_per_atom": 1.1, "centre_eV": -3.98, "lower_mark_eV": -5.5, "upper_mark_eV": -2.2}, "Cr 3d": {"electrons_per_atom": 4.0, "centre_eV": -3.72, "lower_mark_eV": -5.7, "upper_mark_eV": -0.6}, "O 2p": {"electrons_per_atom": 4.9, "centre_eV": -3.56, "lower_mark_eV": -5.4, "upper_mark_eV": -1.9}}, "shares_within_0.3_eV_of_the_valence_band_top_percent": {"Cr 3d": 51, "O 2p": 43, "Y 4d": 3, "the rest": 3}, "shares_within_0.3_eV_of_the_conduction_band_bottom_percent": {"Cr 3d": 59, "O 2p": 31, "Y 4d": 5, "the rest": 5}, "shares_of_the_highest_filled_state_percent": {"Cr 3d": 48, "O 2p": 47, "Y 4d": 3, "the rest": 2}, "shares_of_the_lowest_empty_state_percent": {"Cr 3d": 61, "O 2p": 29, "Y 4d": 5, "the rest": 6}}, "structure": {"cell": {"a": 10.159, "b": 3.786, "c": 10.9}, "sites": [["Y", "4c", 0.1092, 0.25, 0.2216], ["Y", "4c", 0.1397, 0.25, 0.552], ["Cr", "4c", 0.1776, 0.25, 0.8761], ["O", "4c", 0.0112, 0.25, 0.8438], ["O", "4c", 0.2276, 0.25, 0.0362], ["O", "4c", 0.2755, 0.25, 0.3783], ["O", "4c", 0.2655, 0.25, 0.7309], ["O", "4c", 0.492, 0.25, 0.1044]], "relaxed_in": "r²SCAN+U (U = 1 eV on Cr)", "starting_structure": "a guess, made by putting other elements into a known structure and scaling its cell"}, "ground_state": {"method": "r²SCAN+U", "program": "our DFT code", "energy_above_hull_meV_per_atom": 17, "magnetic_order": "antiferromagnetic"}, "notes_on_the_results": {"notes": ["The remaining notes are on the crystal's structure and ground state.", "The crystal's relaxation moved far from the starting structure.", "The electrons with a U may settle in several states, and this is the lowest that a search found in this cell."]}, "run_times": {"this_property": ["Our DFT code, r²SCAN+U single point with density of states (32 atoms, 63 k-points, 450-point k-mesh for the density of states, spin-polarised): 3.8 min on 16 vCPUs (AMD EPYC)."]}}